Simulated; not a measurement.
{"formula": "KY3F10", "space_group": "Fm-3m", "property": "point defect", "of": {"defect": "interstitial H"}, "method": {"name": "r²SCAN supercell at one k-point, searched from several starting structures in PBEsol, relaxed in VASP, given its energies by single points in our DFT code, corrected for its size, and set against HSE06's band edges", "program": "VASP 6.6.1 for the supercells' structures, with our DFT code for their energies, our DFT code for the band edges and the permittivity, and pydefect 0.10.1 for the correction", "known_error": "Hydrogen's levels were 0.07 eV from measured ones on average in eight semiconductors, though in wide gaps it came out deep where a shallow state is also seen; formation energies were 0.5 eV off for Schottky and Frenkel pairs, nearly all in halides, and a like calculation of neutral oxygen vacancies was 0.8 eV off. All those tests but the oxygen vacancies' had VASP's energies for the supercells, and not our DFT code's. The cells weren't relaxed again in our DFT code, which would usually change the energies only slightly."}, "notes": ["Charges from +1 to −1 were calculated, in a supercell of 112 atoms whose images lie 11.5 Å apart. There, at one mean-value k-point, away from Γ, VASP relaxed twelve defect structures with PBEsol, and then, with r²SCAN, the best at each charge that the defect held. A relaxation stops, often at its first step in the second functional, once it is predicted to gain under 4 meV more in the first or 8 meV in the second, and that gain is counted. One that runs out of steps may have up to 50 meV left. The size correction (after Kumagai and Oba) uses a static permittivity of 9.4.", "Only its likeliest places were calculated, so a lower one may have been missed. Only the nearest neighbours are listed, so longer bonds may be left out. HSE06 often makes so wide a gap too narrow, by a few tenths of an eV or, in the widest, by over 2 eV, so levels may lie further from one edge or both than is given, and one just inside the true gap may be missed. The edges' error also passes into the formation energies of charged states, and of those with a shallow or localised carrier.", "The remaining notes are on the crystal's structure and ground state.", "The gap of a halide in r²SCAN is typically 25 to 35% too narrow, by our tests."], "values": {"host_band_gap_eV": 9.16, "stable_charges": [1, -1], "transition_levels": [{"charges": "+1/-1", "above_valence_band_eV": 5.86, "below_conduction_band_eV": 3.31}], "formation_energy_with_fermi_level_at_valence_band_top_eV": {"+1": -3.89, "0": 2.95, "-1": 7.82}, "formation_energy_with_fermi_level_in_mid_gap_eV": 0.69, "growth_for_these_energies": {"favours_the_defect": "most", "chemical_potentials_from_elements_at_0_K_eV": {"H": -0.71}, "in_equilibrium_with": ["H₂ gas at 1000 K and 1 bar"]}}, "structure": {"cell": {"a": 11.54}, "sites": [["K", "8c", 0.25, 0.25, 0.25], ["Y", "24e", 0.2599, 0, 0], ["F", "32f", 0.3879, 0.3879, 0.3879], ["F", "48h", 0, 0.1659, 0.1659]], "relaxed_in": "r²SCAN", "starting_structure": "a measured one from the Crystallography Open Database"}, "ground_state": {"method": "r²SCAN", "program": "our DFT code", "energy_above_hull_meV_per_atom": 0, "magnetic_order": "none"}, "notes_on_the_results": {"notes": ["Aligned by the mean electrostatic potential, HSE06's valence-band top lies 1.06 eV below r²SCAN's, and its conduction-band bottom 0.46 eV above r²SCAN's, whose gap is 7.64 eV with the supercell's settings. Unless it is said below, a deep level stays put while those edges move, so its depth changes by that edge's shift.", "The formation energies and levels are from single points in our DFT code with r²SCAN, at the same k-point, on the structures that VASP relaxed: the perfect cell's and the defect's at charges of +1, 0 and −1. The elements' energies are our DFT code's too, as the chemical potentials are. The structures, the spins and the orbitals that decide which states count are VASP's. So are r²SCAN's own gap and band edges above.", "The level (+1/−1) takes more than one electron at once (negative U), and there the charge 0 lies 0.98 eV higher.", "At a charge of +1, it has 2 F at 1.13 Å. At a charge of −1, it has 5 Y at 2.51 to 3.05 Å and 12 F at 2.63 to 3.06 Å.", "H₂ is taken as no richer than at 1000 K and 1 bar, and all else is at 0 K. Steam and hydrogen's other gaseous compounds are counted only as solids at 0 K, so in a crystal that hydrogen reduces easily the true formation energy is higher. With the Fermi level less than 3.89 eV above the valence-band top, or less than 1.34 eV below the conduction-band bottom, its energy is below zero, so it would form until it had pushed the Fermi level back."]}, "run_times": {"this_property": ["Our DFT code, r²SCAN single point (28 atoms, 3×3×3 k-mesh): 7 s on 4 vCPUs (AMD EPYC).", "Our DFT code, HSE06 single point (28 atoms, 16 k-points): 31 s on 16 vCPUs (AMD EPYC).", "Our DFT code, r²SCAN single point with band energies (28 atoms, 4×4×4 k-mesh, bands at 4 k-points): 10 s on 4 vCPUs (AMD EPYC).", "Our DFT code, r²SCAN DFPT Γ-point phonons, permittivity and Born charges with their ground state (28 atoms, 3×3×3 k-mesh, further k-points of its own for the field's response): 38 s on 16 vCPUs (AMD EPYC).", "pydefect, finite-size charge corrections, 12 runs: 2 to 3 s each on 4 vCPUs, summing to 25 s.", "Our DFT code, r²SCAN single point, 4 runs (1 k-point): from 67 s (113 atoms, spin-polarised) to 1.8 min (112 atoms) on 4 vCPUs (Intel Xeon), summing to 5.8 min.", "Its runs, timed or not, include those on the perfect crystal, and any on an element, but not those behind its hull of competing phases."]}}